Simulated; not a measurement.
{"material": "I4/m Ti₅Se₄(110) on Pm-3n Mo₃Ge(100)", "family": "joints between two conductors", "design": {"substrate": "Mo3Ge", "film": "Ti5Se4", "fit": 1}, "method": "One abrupt interface between two stoichiometric slabs in vacuum, at 0 K, with the film strained to the substrate. Indices are on the axes of each space group's standard setting. Each crystal was relaxed beforehand in r²SCAN+rVV10 in VASP. The learned potential PET-MAD ranked its faces and endings, and with D3 chose the arrangement, and but for magnetic metals and some other magnets set the film's thinning and inner displacements and each slab's far face, which DFT holds as they are. r²SCAN+rVV10 in our DFT code (PAW, 480 eV, dipole correction) relaxed up to 6 Å on each side of the interface, and the same atoms of each slab alone, for up to three pairs of endings. The values are those of the pair with the highest work of separation less the cost of its two cuts, which is the potential's less what the bare slabs gain in DFT.", "check_against_measurements": {"summary": "The works were compared with published values for 30 pairs. The 6 pairs of solid elements, whose values rest on estimated surface energies, were 0.27 J/m² off (root mean square), but the 24 of a metal on a carbide, nitride or boride, mostly measured as liquid drops and then raised by 28% (the median by which the solid metals' calculated surface energies exceed their liquids' measured surface tensions), were 1.3 J/m² too high on average, and their differences hardly beat predicting none (1.15 against 1.26 J/m²). The work functions of 41 faces, nearly all of elements, were 0.31 eV off, and 0.11 eV too low on average. Works between other compounds, and the distance, are unchecked. About a fifth of the library was added after this comparison: most of its magnets, ordered alloys and semimetals, every crystal of over 24 atoms, and those with Pr, Nd or a noble gas.", "properties": {"work of separation": {"bar": "missed, with an error in a change of 1.18 J/m², against a bar of 0.45 and 1.44 for predicting no change", "least_change_taken_as_resolved": "1.45 J/m²"}, "contact potential": {"bar": "missed, with an error in a change of 0.41 eV, against a bar of 0.30 and 0.82 for predicting no change", "least_change_taken_as_resolved": "0.45 eV"}}}, "warnings": ["Nothing tests how far the two crystals would react in time, or whether this interface could be grown. Other faces, endings or oxygen contents can give very different values."], "substrate": {"formula": "Mo3Ge", "space_group": "Pm-3n", "lattice_lengths_A": [4.932, 4.932, 4.932], "face": "(100)", "cells_in_the_ending": 1, "outer_planes_before_relaxing": "Mo, Mo₂Ge at 1.2 Å, Mo at 2.5 Å", "on_the_relaxed_bare_face": "each element's outermost atom lies at a depth of 0.0 Å for Mo and 0.9 Å for Ge", "bare_work_function_eV": 4.06}, "film": {"formula": "Ti5Se4", "space_group": "I4/m", "lattice_lengths_A": [9.658, 9.658, 3.485], "face": "(110)", "cells_in_the_ending": 1, "outer_planes_before_relaxing": "TiSe, Se at 0.8 Å, Ti at 1.8 Å, Ti at 2.3 Å", "on_the_relaxed_bare_face": "each element's outermost atom lies at a depth of 0.0 Å for Se and 0.3 Å for Ti", "note": "The lattice lengths are the unstrained crystal's, and the bare levels the strained film's.", "bare_work_function_eV": 3.65}, "fit": "4 cells of Ti₅Se₄(110) on 4 of Mo₃Ge(100), with [001] along [011], in 97.3 Å² and 152 atoms; the film is strained by +2.1% and +0.1% in the plane and −0.6% along its normal", "values": {"work_of_separation_J_per_m2": 1.81, "shortest_distance_across_A": 2.42, "contact_potential_eV": -0.41}, "standard_errors": {}, "definitions": {"work_of_separation_J_per_m2": "The energy to part the interface into two relaxed slabs, with the film still strained.", "shortest_distance_across_A": "The shortest distance between an atom of the substrate and one of the film.", "contact_potential_eV": "The film's work function less the substrate's, on the bare faces that join."}, "search": ["the learned potential PET-MAD, with D3's dispersion, relaxed 32 placings of 2 pairs of endings, and has a work of separation of 2.03 J/m² for this one", "Mo₃Ge ends, before relaxing and in one cell of its face, in Mo, Mo₂Ge at 1.2 Å, Mo at 2.5 Å", "Ti₅Se₄ ends, before relaxing and in one cell of its face, in TiSe, Se at 0.8 Å, Ti at 1.8 Å, Ti at 2.3 Å"], "other_endings": ["in the same DFT with Mo₃Ge ending in Mo₂Ge, Mo at 1.2 Å, Mo₂Ge at 2.5 Å, which ranks 0.23 J/m² behind: contact potential −1.02 eV and work of separation 1.58 J/m², with a bare work function of 4.67 eV for Mo₃Ge and Se–Mo nearest across (its joined cell's furthest atom, of Ti, moved 0.64 Å)"], "bonding": "shortest distance across 2.42 Å (Se–Mo, the film's atom first); contacts within 1.17 times their covalent radii and 0.7 Å of both atoms' shortest: Se–Mo 8.2 per nm² at 2.42–3.05 Å, Ti–Mo 12.3 per nm² at 2.56–3.21 Å, Ti–Ge 2.1 per nm² at 2.64–2.72 Å", "structure": {"cell_A": [[4.932, 4.932, 0.0], [-9.864, 9.864, 0.0], [0.0, 0.0, 38.4]], "symbols": "Mo Mo Ge Mo Mo Mo Ge Mo Mo Mo Ge Mo Mo Mo Ge Mo Mo Mo Ge Mo Mo Mo Ge Mo Mo Mo Ge Mo Mo Mo Ge Mo Mo Mo Ge Mo Mo Mo Ge Mo Mo Mo Ge Mo Mo Mo Ge Mo Mo Mo Ge Mo Mo Mo Ge Mo Mo Mo Ge Mo Mo Mo Ge Mo Mo Mo Ge Mo Mo Mo Ge Mo Mo Mo Ge Mo Mo Mo Ge Mo Se Ti Se Ti Ti Ti Se Ti Se Se Ti Se Ti Ti Ti Se Ti Se Se Ti Se Ti Ti Ti Se Ti Se Se Ti Se Ti Ti Ti Se Ti Se Se Ti Se Ti Ti Ti Se Ti Se Se Ti Se Ti Ti Ti Se Ti Se Se Ti Se Ti Ti Ti Se Ti Se Se Ti Se Ti Ti Ti Se Ti Se", "substrate_atoms": 80, "positions_from_the_learned_potential_A": [[-3.69, 4.93, 7.52], [-1.24, 4.93, 7.51], [-2.47, 7.4, 7.3], [-4.93, 7.4, 8.31], [-2.46, 6.17, 9.73], [-2.47, 8.63, 9.73], [-4.93, 4.93, 9.79], [-4.93, 7.4, 10.87], [-3.7, 4.93, 12.15], [-1.23, 4.93, 12.15], [-2.47, 7.4, 12.15], [-4.93, 7.4, 13.35], [-2.46, 6.18, 14.64], [-2.48, 8.63, 14.59], [-4.9, 4.93, 14.59], [-4.92, 7.39, 15.82], [-3.68, 4.99, 17.11], [-1.22, 4.97, 17.02], [-2.41, 7.48, 17.22], [-4.91, 7.43, 18.23], [-3.69, 9.86, 7.52], [-1.24, 9.86, 7.51], [-7.4, 7.4, 7.3], [-4.93, 12.33, 8.31], [-2.46, 11.1, 9.73], [-7.4, 8.63, 9.73], [-4.93, 9.86, 9.79], [-4.93, 12.33, 10.87], [-3.7, 9.86, 12.15], [-1.23, 9.86, 12.15], [-7.4, 7.4, 12.15], [-4.93, 12.32, 13.35], [-2.48, 11.1, 14.58], [-7.39, 8.62, 14.59], [-4.95, 9.86, 14.6], [-4.92, 12.33, 15.82], [-3.69, 9.85, 16.97], [-1.24, 9.93, 16.95], [-2.5, 12.32, 17.18], [-5.14, 12.27, 18.27], [-8.62, 9.86, 7.52], [-6.17, 9.86, 7.51], [2.47, 2.47, 7.3], [0.0, 2.47, 8.31], [-7.4, 11.1, 9.73], [2.47, 3.7, 9.73], [-9.86, 9.86, 9.79], [-0.0, 2.47, 10.87], [-8.63, 9.86, 12.15], [-6.16, 9.86, 12.15], [2.47, 2.47, 12.15], [-0.0, 2.47, 13.34], [-7.4, 11.09, 14.58], [2.45, 3.7, 14.6], [4.91, 4.93, 14.59], [0.0, 2.45, 15.8], [-8.67, 9.83, 16.97], [-6.18, 9.83, 17.09], [2.42, 2.43, 17.01], [0.08, 2.58, 18.22], [1.24, 4.93, 7.52], [3.69, 4.93, 7.51], [-2.47, 2.47, 7.3], [0.0, 7.4, 8.31], [2.47, 6.17, 9.73], [-2.47, 3.7, 9.73], [0.0, 4.93, 9.79], [-0.0, 7.4, 10.87], [1.23, 4.93, 12.15], [3.7, 4.93, 12.15], [-2.47, 2.47, 12.15], [0.0, 7.4, 13.35], [2.46, 6.17, 14.59], [-2.45, 3.71, 14.61], [0.01, 4.94, 14.6], [0.0, 7.43, 15.83], [1.25, 4.9, 17.01], [3.7, 4.9, 17.08], [-2.42, 2.45, 17.09], [0.08, 7.52, 18.29], [-0.08, 1.18, 31.1], [-3.68, 4.78, 30.77], [-1.13, 4.69, 30.34], [0.56, 3.01, 29.35], [-8.92, 10.02, 28.83], [-2.38, 3.48, 28.42], [-0.68, 1.78, 27.43], [-7.99, 11.56, 26.7], [-1.7, 5.26, 26.64], [1.18, 2.37, 24.34], [-2.41, 5.96, 24.27], [-2.4, 3.36, 23.65], [-0.67, 1.66, 22.63], [-7.61, 11.23, 22.09], [-1.25, 4.54, 21.76], [0.46, 2.86, 20.74], [-9.32, 10.19, 19.72], [-3.16, 3.99, 19.87], [-1.31, 9.81, 31.1], [-4.91, 13.41, 30.77], [-7.29, 8.39, 30.34], [-5.6, 6.7, 29.35], [-0.28, 8.79, 28.83], [-3.62, 12.11, 28.42], [-1.91, 10.41, 27.43], [-4.29, 5.4, 26.7], [-7.86, 8.96, 26.64], [-4.99, 6.1, 24.33], [-8.56, 9.67, 24.26], [-3.51, 12.09, 23.57], [-1.84, 10.35, 22.54], [-3.98, 5.05, 22.11], [-7.1, 8.56, 21.75], [-5.48, 6.82, 20.74], [-0.76, 9.58, 19.55], [-3.78, 12.65, 20.22], [2.39, 3.64, 31.1], [-1.21, 7.24, 30.77], [1.34, 7.16, 30.34], [3.03, 5.47, 29.35], [-6.45, 12.49, 28.83], [0.08, 5.95, 28.42], [1.79, 4.25, 27.43], [-5.53, 14.03, 26.7], [0.77, 7.73, 26.64], [3.61, 4.85, 24.36], [0.04, 8.41, 24.25], [0.1, 5.84, 23.57], [1.82, 4.13, 22.57], [-5.22, 13.68, 22.11], [1.29, 7.13, 21.67], [3.01, 5.45, 20.69], [2.64, 3.25, 19.49], [-0.39, 6.0, 20.08], [-3.78, 7.34, 31.1], [-7.38, 10.94, 30.77], [-4.83, 10.86, 30.34], [-3.14, 9.17, 29.35], [-2.75, 6.32, 28.83], [-6.08, 9.65, 28.42], [-4.38, 7.94, 27.43], [-1.83, 7.86, 26.7], [-5.4, 11.43, 26.64], [-2.5, 8.57, 24.34], [-6.08, 12.16, 24.26], [-5.96, 9.67, 23.68], [-4.24, 7.98, 22.6], [-1.49, 7.52, 22.07], [-4.81, 10.83, 21.69], [-3.1, 9.14, 20.58], [-2.88, 6.55, 19.73], [-6.56, 10.38, 19.73]], "relaxed_positions_A": [[-3.69, 4.93, 7.52], [-1.24, 4.93, 7.51], [-2.47, 7.4, 7.3], [-4.93, 7.4, 8.31], [-2.46, 6.17, 9.73], [-2.47, 8.63, 9.73], [-4.93, 4.93, 9.79], [-4.93, 7.4, 10.87], [-3.7, 4.93, 12.15], [-1.23, 4.93, 12.15], [-2.47, 7.4, 12.15], [-4.92, 7.4, 13.36], [-2.46, 6.2, 14.64], [-2.47, 8.63, 14.6], [-4.9, 4.94, 14.59], [-4.92, 7.4, 15.85], [-3.68, 5.0, 17.11], [-1.22, 4.97, 17.0], [-2.43, 7.47, 17.25], [-4.94, 7.42, 18.24], [-3.69, 9.86, 7.52], [-1.24, 9.86, 7.51], [-7.4, 7.4, 7.3], [-4.93, 12.33, 8.31], [-2.46, 11.1, 9.73], [-7.4, 8.63, 9.73], [-4.93, 9.86, 9.79], [-4.93, 12.33, 10.87], [-3.7, 9.86, 12.15], [-1.23, 9.86, 12.15], [-7.4, 7.4, 12.15], [-4.95, 12.33, 13.36], [-2.47, 11.11, 14.58], [-7.39, 8.61, 14.59], [-4.96, 9.86, 14.61], [-4.91, 12.32, 15.82], [-3.69, 9.85, 16.99], [-1.25, 9.92, 16.93], [-2.5, 12.33, 17.12], [-5.14, 12.28, 18.25], [-8.62, 9.86, 7.52], [-6.17, 9.86, 7.51], [2.47, 2.47, 7.3], [0.0, 2.47, 8.31], [-7.4, 11.1, 9.73], [2.47, 3.7, 9.73], [-9.86, 9.86, 9.79], [-0.0, 2.47, 10.87], [-8.63, 9.86, 12.15], [-6.16, 9.86, 12.15], [2.47, 2.47, 12.15], [0.0, 2.46, 13.35], [-7.42, 11.1, 14.58], [2.47, 3.7, 14.61], [4.9, 4.92, 14.59], [-0.01, 2.45, 15.81], [-8.67, 9.82, 16.93], [-6.18, 9.84, 17.15], [2.41, 2.43, 17.02], [0.07, 2.57, 18.21], [1.24, 4.93, 7.52], [3.69, 4.93, 7.51], [-2.47, 2.47, 7.3], [0.0, 7.4, 8.31], [2.47, 6.17, 9.73], [-2.47, 3.7, 9.73], [0.0, 4.93, 9.79], [-0.0, 7.4, 10.87], [1.23, 4.93, 12.15], [3.7, 4.93, 12.15], [-2.47, 2.47, 12.15], [-0.0, 7.4, 13.36], [2.46, 6.19, 14.61], [-2.44, 3.71, 14.63], [0.01, 4.95, 14.6], [0.02, 7.45, 15.83], [1.25, 4.94, 17.01], [3.69, 4.89, 17.11], [-2.42, 2.47, 17.16], [0.06, 7.48, 18.28], [-0.03, 1.09, 31.17], [-3.63, 4.7, 30.84], [-1.08, 4.61, 30.41], [0.61, 2.92, 29.42], [-8.86, 9.94, 28.9], [-2.33, 3.4, 28.49], [-0.63, 1.7, 27.5], [-7.94, 11.48, 26.77], [-1.65, 5.18, 26.71], [1.19, 2.34, 24.4], [-2.42, 5.94, 24.36], [-2.4, 3.35, 23.7], [-0.65, 1.63, 22.68], [-7.62, 11.24, 22.12], [-1.27, 4.48, 21.77], [0.46, 2.82, 20.76], [-9.31, 10.18, 19.71], [-3.18, 3.98, 19.94], [-1.26, 9.72, 31.17], [-4.86, 13.33, 30.84], [-7.24, 8.31, 30.41], [-5.55, 6.62, 29.42], [-0.23, 8.7, 28.9], [-3.57, 12.03, 28.49], [-1.86, 10.33, 27.5], [-4.24, 5.32, 26.77], [-7.81, 8.88, 26.71], [-5.0, 6.07, 24.41], [-8.57, 9.63, 24.35], [-3.51, 12.07, 23.61], [-1.84, 10.34, 22.58], [-4.01, 5.01, 22.17], [-7.09, 8.49, 21.77], [-5.44, 6.77, 20.77], [-0.81, 9.53, 19.53], [-3.81, 12.61, 20.24], [2.44, 3.56, 31.17], [-1.16, 7.16, 30.84], [1.39, 7.08, 30.41], [3.08, 5.39, 29.42], [-6.4, 12.4, 28.9], [0.13, 5.87, 28.49], [1.84, 4.16, 27.5], [-5.48, 13.95, 26.77], [0.82, 7.64, 26.71], [3.61, 4.82, 24.43], [0.04, 8.38, 24.34], [0.08, 5.82, 23.6], [1.83, 4.09, 22.61], [-5.22, 13.64, 22.16], [1.32, 7.11, 21.73], [3.04, 5.41, 20.76], [2.65, 3.23, 19.53], [-0.38, 6.01, 20.15], [-3.73, 7.26, 31.17], [-7.33, 10.86, 30.84], [-4.78, 10.78, 30.41], [-3.09, 9.09, 29.42], [-2.7, 6.24, 28.9], [-6.03, 9.56, 28.49], [-4.33, 7.86, 27.5], [-1.78, 7.78, 26.77], [-5.35, 11.34, 26.71], [-2.51, 8.54, 24.4], [-6.06, 12.13, 24.35], [-5.98, 9.64, 23.7], [-4.25, 7.91, 22.66], [-1.47, 7.5, 22.11], [-4.79, 10.8, 21.74], [-3.08, 9.08, 20.67], [-2.88, 6.5, 19.75], [-6.55, 10.39, 19.79]], "largest_force_eV_per_A": 0.059}, "run_times": ["structure search with the learned potential PET-MAD and D3 (152 atoms): 299 s on 16 vCPUs (AMD EPYC).", "r²SCAN+rVV10 relaxation of a slab in our DFT code, 5 runs (72 to 152 atoms): 62 to 436 s each on 16 vCPUs (AMD EPYC).", "r²SCAN+rVV10 single point of a slab in our DFT code, 5 runs (72 to 152 atoms): 48 to 586 s each on 16 vCPUs (AMD EPYC)."]}